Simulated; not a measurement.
{"material": "A monolayer of PbSnS₂ (Sn and S above, Pb and S below), of SnS's type", "series": ["Monolayers of SnS's type, with X and S above, Pb and S below: the element X changes", "Monolayers of SnS's type, with Sn and S above, X and S below: the element X changes", "Monolayers of SnS's type, with Sn and X above, Pb and X below: the element X changes", "Monolayers of SnS's type, with Sn and X above, Pb and S below: the element X changes", "Monolayers of SnS's type, with Sn and S above, Pb and X below: the element X changes"], "method": "Plane-wave PAW DFT in VASP, with static nuclei and a dipole correction, for a free-standing layer. It's relaxed in r²SCAN+rVV10 at 500 eV and 10×10 k-points, and everything is relaxed again in each of r²SCAN, PBEsol and LDA. The polar form's lattice is relaxed. HSE06 gives single points on the r²SCAN+rVV10 structures, at 350 eV and 8×8 k-points. Levels are generalised Kohn–Sham ones, on the mesh and the lines of symmetry, or for HSE06 on its mesh and at the main method's edges and valleys. Spin–orbit coupling is left out unless it's named, and starts with spin were tried in r²SCAN+rVV10. The layer's type of structure is assumed, and it may never have been made in that form. The polar form is tested by shaking it and relaxing it again without symmetry, in one cell. A reversal is the same in every cell, on the polar form's lattice. Its path is a climbing-image elastic band without symmetry, by way of the lowest of several forms that lie midway between the polarities. Any other of those that lies under that band's top gets a band too, and the lowest top, to within 1%, is the barrier. It's tested for a lower way beside it, by its curvatures or, if it's a midway form, by a shake. HSE06's barrier is only the highest of its energies at the summits and wells of r²SCAN+rVV10's path, and not its own saddle's. Real layers switch by nuclei and moving walls, so the barrier gives no coercive field or Curie temperature. The FFT grids are set by hand, so that compared runs share them, and VASP warns wherever one is under its accurate size.", "definitions": "The layer has two puckered planes, in a rectangular cell of 4 atoms. Its polar shift is the metals' along x (armchair), against the chalcogens that they face across the layer. The polarisation is the dipole per area, from Berry phases on the straight way from no shift, and the effective charge is a metal's share of that dipole over the shift. The potential's step is the electrostatic potential in the vacuum above less that below, and so is positive where the dipole points up. An electron's vacuum level is that much higher below than above. The barrier is the top of the path over the polar form, with that form's lattice held. A free lattice could instead turn its polar axis by way of the form with the shift along the diagonal, which lies far lower.", "known_errors": ["Against measurements, r²SCAN+rVV10's mean absolute error, as a share of their mean, is 0.4% for lattice constants (16 values; 8% in changes between like cases, with 15 of 16 the right way; mark met); 21% for polar displacements in the types of NbOI₂ and CuInP₂S₆ (8 values, mostly too low; 33% in changes between like cases, with 5 of 5 the right way; mark missed); 5% for the metals' pairing in NbOI₂'s type (3 values, mostly too high; 16% in changes between like cases, with 3 of 3 the right way; mark met); and it's right on whether one cell is polar, antipolar or centred for 17 of 17 compounds (mark met). The marks are our own, and were set beforehand. Nearly all those measurements are of bulk crystals, and some at room temperature. They don't include the lattices of SnS, SnSe, GeS or GeSe, on which the methods differ far more.", "Polarisations and barriers weren't checked against measurements. In an early sample of these monolayers, r²SCAN+rVV10's barriers differ from the RPA's by 4.6% (4 cases, mostly above, and 8% at worst). A barrier depends steeply on the lattice. Repeats with other shakes and four times the search found no lower form, and moved the relaxed barriers by up to 0.2 meV a cell in SnS, GeSe and In₂Se₃, and 2.5 meV (0.9%) in CuInP₂S₆.", "In an early sample, Quantum ESPRESSO differs from VASP by 0.1% (2 cases, mostly below, and 0.8% at worst) in the polarisation, and 3.0% (2 cases, and 47% at worst) in the barrier. Each such percentage is the sum of the differences' sizes over the sum of the values'. A later case can differ by more than the sample's worst.", "Band edges and gaps weren't checked against measurements. These methods' gaps, HSE06's included, are usually under a free layer's quasiparticle gap.", "That coupling would move an edge on those atoms by tenths of an eV, and usually narrow the gap."], "doubts": ["Some of these results are doubtful; see the notes after them."], "verdict": {"r²SCAN+rVV10": "The polar form is a local minimum.", "r²SCAN": "The polar form is a local minimum.", "PBEsol": "The polar form is a local minimum.", "LDA": "The polar form is a local minimum.", "methods_agree_on_whether_it_has_a_stable_polar_form": "yes"}, "form_relaxed_from_a_polar_start": {"r²SCAN+rVV10": {"lattice_A": [4.246, 4.096], "thickness_A": 2.92, "polar_shift_A": 0.263}, "r²SCAN": {"lattice_A": [4.313, 4.104], "thickness_A": 2.91, "polar_shift_A": 0.319}, "PBEsol": {"lattice_A": [4.142, 4.108], "thickness_A": 2.81, "polar_shift_A": 0.12}, "LDA": {"lattice_A": [4.09, 4.067], "thickness_A": 2.84, "polar_shift_A": 0.099}, "r²SCAN+rVV10_bonds_A": ["Pb: 1 S at 2.64, 2 S at 2.85, 2 S at 3.10", "Sn: 1 S at 2.58, 2 S at 2.72, 2 S at 3.23"], "polarisation_pC_per_m": {"r²SCAN+rVV10": 214.0, "r²SCAN": 249.0, "PBEsol": 108.0, "LDA": 94.0, "HSE06": 213.0}, "effective_charge_e": {"r²SCAN+rVV10": 4.4, "r²SCAN": 4.3, "PBEsol": 4.8, "LDA": 4.9, "HSE06": 4.4}, "potential's_step_V": {"r²SCAN+rVV10": -0.868, "r²SCAN": -0.856, "PBEsol": -0.69, "LDA": -0.672, "HSE06": -0.864}, "gap_eV": {"r²SCAN+rVV10": 1.783, "r²SCAN": 1.86, "PBEsol": 1.277, "LDA": 1.246, "HSE06": 2.093}, "valence_and_conduction_edges_against_the_vacuum_above_eV": {"r²SCAN+rVV10": [-5.006, -3.222], "r²SCAN": [-5.051, -3.191], "PBEsol": [-4.641, -3.364], "LDA": [-4.77, -3.525], "HSE06": [-5.148, -3.055]}, "their_places": {"r²SCAN+rVV10": ["0.80 of the way from Γ to X", "Γ"], "HSE06": ["0.80 of the way from Γ to X", "0.85 of the way from Γ to Y"]}}, "other_forms'_energies_on_that_lattice_meV_per_cell": {"with no polar shift": {"r²SCAN+rVV10": 36.0, "r²SCAN": 59.9, "PBEsol": 2.97, "LDA": 1.41, "HSE06": 35.42}, "with the shift turned along y": {"r²SCAN+rVV10": 23.56, "r²SCAN": 42.57, "PBEsol": 1.44, "LDA": 0.68}, "with the cell's two metals shifted opposite ways": {"r²SCAN+rVV10": "relaxes to the polar form", "r²SCAN": "relaxes to the polar form", "PBEsol": "relaxes to the polar form", "LDA": "relaxes to the polar form"}, "relaxed from a start with the two planes slid opposite ways, and the metals close together between the chalcogens": {"r²SCAN+rVV10": "relaxes to the polar form", "r²SCAN": "relaxes to the polar form", "PBEsol": "relaxes to the polar form", "LDA": "relaxes to the polar form"}}, "other_forms'_energies_on_their_own_lattices_meV_per_cell": {"with no polar shift": {"r²SCAN+rVV10": 22.7, "r²SCAN": 34.0, "PBEsol": 2.33, "LDA": 1.19}, "with the shift along the diagonal": {"r²SCAN+rVV10": 7.84, "r²SCAN": 12.64, "PBEsol": 0.63, "LDA": 0.32}}, "reversal_with_the_lattice_held": {"barrier_meV_per_cell": {"r²SCAN+rVV10": 23.63, "r²SCAN": 42.17, "LDA": 1.0, "HSE06": 23.64}, "methods_agree_that_the_top_is_above_the_polar_form": "yes", "route": {"r²SCAN+rVV10": "Relaxed along its whole length. At its top the shift is turned along y.", "r²SCAN": "Relaxed along its whole length. At its top the upper and lower metals' shifts are −0.05 and −0.02 Å along x, and their mean is 0.21 Å along y.", "LDA": "By the form with the shift turned along y, which is its top to within 0.5 meV."}, "r²SCAN+rVV10_path": {"distance_over_all_atoms_A": [0.0, 0.1, 0.21, 0.28, 0.38, 0.44, 0.52, 0.58, 0.67, 0.74], "energy_meV_per_cell": [0.0, 7.4, 18.4, 22.6, 23.6, 22.9, 18.8, 13.2, 3.6, 0.0], "polar_shift_A": [0.26, 0.2, 0.13, 0.08, -0.01, -0.06, -0.12, -0.17, -0.22, -0.26], "bonds_at_the_top_A": ["Pb: 1 S at 2.63, 1 S at 2.90, 1 S at 2.92, 1 S at 3.02, 1 S at 3.03", "Sn: 1 S at 2.57, 1 S at 2.77, 1 S at 2.78, 1 S at 3.16, 1 S at 3.17"], "largest_force_left_at_the_top_eV_per_A": 0.011}}, "other_forms_in_larger_cells": {"search": "The learned potential PET-MAD relaxed 96 shaken starts in cells of 1×1, 2×1, 1×2, 3×1 and 2×2, on the polar form's lattice. r²SCAN+rVV10 then roughly relaxed its lowest other forms, which can lead back to one that is listed above.", "r²SCAN+rVV10": [{"cell": "2×2", "energy_over_the_polar_form_meV_per_cell": 8.0, "space_group_within_0.1_A": "Cmm2", "size_of_its_step_V": 0.88, "thickness_A": 2.89}, {"cell": "2×2", "energy_over_the_polar_form_meV_per_cell": 0.0, "space_group_within_0.1_A": "P1", "size_of_its_step_V": 0.89, "thickness_A": 2.92}]}, "r²SCAN+rVV10_structure_relaxed_from_a_polar_start": {"cell_A": [[4.2462, 0.0, 0.0], [0.0, 4.0956, 0.0], [0.0, 0.0, 17.0]], "fractional_positions": {"Sn": "0.0906 0.0000 0.5859", "Pb": "0.5622 0.5000 0.4140", "S": "0.5070 0.5000 0.5687; 0.0221 0.0000 0.4351"}}, "notes_on_the_results": {"doubts": ["In PBEsol the path's top didn't settle, so no barrier is given."]}, "run_times": ["r²SCAN+rVV10 relaxation in VASP, 11 runs (4 atoms): 113 to 1,948 s each on 8 vCPUs (AMD EPYC, Intel Xeon).", "r²SCAN+rVV10 single point and bands in VASP (4 atoms): 143 s on 16 vCPUs (AMD EPYC).", "r²SCAN+rVV10 relaxation in VASP, 2 runs (4 atoms): 568 to 748 s each on 16 vCPUs (AMD EPYC, Intel Xeon).", "r²SCAN+rVV10 elastic band in VASP, 2 runs (4 atoms): 665 to 1,867 s each on 32 vCPUs (AMD EPYC).", "r²SCAN+rVV10 Berry phases in VASP (4 atoms): 518 s on 16 vCPUs (AMD EPYC).", "r²SCAN relaxation in VASP, 10 runs (4 atoms): 130 to 1,904 s each on 8 vCPUs (AMD EPYC, Intel Xeon).", "r²SCAN single point and bands in VASP (4 atoms): 191 s on 16 vCPUs (AMD EPYC).", "r²SCAN relaxation in VASP, 2 runs (4 atoms): 421 to 1,352 s each on 16 vCPUs (AMD EPYC).", "r²SCAN elastic band in VASP (4 atoms): 1,224 s on 32 vCPUs (AMD EPYC).", "r²SCAN Berry phases in VASP (4 atoms): 313 s on 16 vCPUs (Intel Xeon).", "PBEsol relaxation in VASP, 13 runs (4 atoms): 45 to 601 s each on 8 vCPUs (AMD EPYC, Intel Xeon).", "PBEsol single point and bands in VASP (4 atoms): 61 s on 16 vCPUs (AMD EPYC).", "PBEsol single point and bands with spin–orbit coupling in VASP (4 atoms): 173 s on 32 vCPUs (Intel Xeon).", "PBEsol elastic band in VASP, 2 runs (4 atoms): 1,609 to 1,851 s each on 32 vCPUs (AMD EPYC, Intel Xeon).", "PBEsol Berry phases in VASP (4 atoms): 280 s on 16 vCPUs (Intel Xeon).", "LDA relaxation in VASP, 10 runs (4 atoms): 71 to 678 s each on 8 vCPUs (AMD EPYC, Intel Xeon).", "LDA single point and bands in VASP (4 atoms): 113 s on 16 vCPUs (AMD EPYC).", "LDA elastic band in VASP (4 atoms): 824 s on 32 vCPUs (Intel Xeon).", "LDA Berry phases in VASP (4 atoms): 142 s on 16 vCPUs (AMD EPYC).", "HSE06 single point in VASP, 3 runs (4 atoms): 704 to 1,398 s each on 32 vCPUs (AMD EPYC, Intel Xeon).", "r²SCAN+rVV10 single points with spin in VASP (4 atoms): 454 s on 16 vCPUs (AMD EPYC).", "r²SCAN+rVV10 single points with spin in VASP (4 atoms): 548 s on 8 vCPUs (Intel Xeon).", "HSE06 Berry phases in VASP (4 atoms): 1,000 s on 16 vCPUs (AMD EPYC).", "a search for other forms with the learned potential PET-MAD (16 atoms): 62 s on 16 vCPUs (AMD EPYC).", "r²SCAN+rVV10 relaxation in VASP, 2 runs (16 atoms): 622 to 699 s each on 32 vCPUs (AMD EPYC).", "r²SCAN+rVV10 single points in VASP (16 atoms): 271 s on 16 vCPUs (AMD EPYC)."]}